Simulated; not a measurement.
{"formula": "K2AgVCl6", "space_group": "I4/m", "property": "refractive index and optical absorption", "method": {"name": "r²SCAN+U+rVV10 by independent particles, moved to HSE06's gap, without excitons, local fields, phonons or spin–orbit coupling", "program": "dft", "known_error": "We have no test on magnets, and in our tests on 54 other crystals with direct gaps over 1.2 eV, it missed the refractive index measured below the gap by 3% on average."}, "notes": ["In a magnet one shift for all transitions is crude, and those within an ion's own shell, which colour many such crystals, are missing.", "The onsets share the error of HSE06's gap. In our tests on 44 magnetic insulators of 3d metals, HSE06 missed the measured gap, mostly an edge of absorption, by 0.7 eV on average, and was usually too wide.", "The remaining notes are on the crystal's structure and ground state.", "In our tests on five chlorides and bromides, the gap in r²SCAN with a U was up to 1.5 eV too narrow.", "r²SCAN+U+rVV10 can choose the wrong magnetic order, or give one to a crystal that really has none."], "caution": "Some of these results are doubtful; see the notes after them.", "values": {"refractive_index_at_long_wavelengths": 1.86, "electronic_permittivity": 3.47, "refractive_index_at_589_nm": 1.94, "refractive_index_at_589_nm_by_polarisation": {"across c": 1.99, "along c": 1.84}, "birefringence_at_long_wavelengths": 0.098, "birefringence_at_589_nm": 0.15, "abbe_number": 11, "onset_of_direct_absorption_at_1_per_μm_eV": 2.95, "onset_above_band_gap_eV": 0.06, "onset_of_direct_absorption_at_10_per_μm_eV": 3.01, "direct_absorption_at_589_nm_per_μm": 0, "efficiency_of_an_ideal_solar_cell_0.5_μm_thick_by_direct_absorption_percent": 4.7}, "structure": {"cell": {"a": 6.87, "c": 10.406}, "sites": [["K", "4d", 0, 0.5, 0.25], ["Ag", "2a", 0, 0, 0], ["V", "2b", 0, 0, 0.5], ["Cl", "4e", 0, 0, 0.2646], ["Cl", "8h", 0.2012, 0.3279, 0]], "relaxed_in": "r²SCAN+U+rVV10 (U = 1 eV on V)", "starting_structure": "a calculated one from the Alexandria database"}, "ground_state": {"method": "r²SCAN+U+rVV10", "program": "dft", "energy_above_hull_meV_per_atom": 4, "magnetic_order": "antiferromagnetic"}, "notes_on_the_results": {"notes": ["Every transition is moved up by 1.34 eV, which makes the least direct gap 2.90 eV, as in HSE06. That is also its band gap.", "The transition across r²SCAN+U+rVV10's least direct gap is forbidden or nearly so: its Kane energy 2|p|²/m is under 0.01 eV. The first transition at that point whose mean Kane energy is 1 eV or more lies 2.94 eV higher.", "Some polarisation reaches 1 per μm at 2.95 eV, but from 3.67 to 3.89 eV none does, and only at 4.26 eV do they all. By axis, it is first reached at 2.95 eV across c and 4.26 eV along c. In between, the strongest absorption falls back to 0.02 per μm, at 3.81 eV.", "Up to 10 eV, the mean ε₂, smoothed by 0.1 eV, has 5 peaks, of which the lowest in energy and the most prominent are 1.4 at 3.1 eV, 2.8 at 4.2 eV, 2.6 at 5.3 eV and 2.3 at 7.0 eV.", "Sunlight (AM1.5G) offers 2.5 mA/cm² above the band gap of 2.90 eV, of which a film 500 nm thick on a mirror, with no reflection at its front, absorbs 2.0. With only the radiative loss of a perfect absorber with that gap, a film's efficiency would be 4.7%.", "The order of its spins splits polarisations that the given structure makes alike, so the spread of the onsets is unsure, and the birefringence may owe something to that order.", "A weaker band lies below the main absorption, and the onset at 1 per μm may be either's.", "The remaining notes are on the crystal's structure and ground state.", "The crystal's relaxation began in space group P-1 with 10 atoms in the primitive cell, and ended within 0.03 Å of the higher symmetry of space group I4/m."]}, "run_times": {"this_property": ["HSE06 single point with band energies (20 atoms, 18 k-points, bands at 6 k-points, spin-polarised): 2.5 min on 16 vCPUs (Intel Xeon).", "r²SCAN+U+rVV10 single point with independent-particle optics (20 atoms, 90 k-points, 45-point k-mesh for the optics, 192 bands, k·p interpolation between the k-points, spin-polarised): 4.0 min on 16 vCPUs (Intel Xeon).", "r²SCAN+U+rVV10 single point with independent-particle optics (20 atoms, 90 k-points, 1 k-point for the optics, 45 empty bands, spin-polarised): 5.8 min on 16 vCPUs (Intel Xeon).", "Together these used 3.3 vCPU-hours."]}}